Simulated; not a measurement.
{"formula": "La2(CN2)3", "space_group": "C2/m", "property": "band gap under pressure", "method": {"name": "r²SCAN, from cells of slightly less and more volume with the shape and atoms relaxed, at 0 K", "program": "dft", "known_error": "In our tests of r²SCAN on nine mostly stiff crystals without moments, the gap's dE/d ln V was on average 1.0 eV from the measured one and its dE/dP 7 meV per GPa, though a soft crystal's error per GPa can be many times that."}, "notes": ["The remaining notes are on the crystal's structure and ground state.", "The gap in r²SCAN is typically 20 to 30% too narrow, by our tests."], "caution": "Some of these results are doubtful; see the notes after them.", "structure": {"cell": {"a": 15.159, "b": 4.085, "c": 5.368, "beta": 96.68}, "sites": [["La", "4i", 0.1352, 0, 0.5746], ["C", "2a", 0, 0, 0], ["C", "4i", 0.328, 0, 0.9052], ["N", "4i", 0.0103, 0, 0.2297], ["N", "4i", 0.3114, 0, 0.6735], ["N", "4i", 0.3415, 0, 0.1324]], "relaxed_in": "r²SCAN", "starting_structure": "a calculated one, made by putting other elements into a structure from the Materials Project or the Crystallography Open Database and relaxing it with the learned potential PET-OMat"}, "values": {"gap_slope_with_pressure_meV_per_GPa": 8.6, "gap_slope_with_log_volume_eV": -0.68, "least_direct_gap_slope_with_log_volume_eV": -0.85, "hydrostatic_bulk_modulus_GPa": 79.9}, "ground_state": {"method": "r²SCAN", "program": "dft", "energy_above_hull_meV_per_atom": 0, "band_gap_eV": 3.05, "magnetic_order": "none"}, "notes_on_the_results": {"notes": ["With 2% less and more volume (steps of 0.02 in ln V), and the shape and atoms relaxed, the pressure changes by +1.66 and −1.54 GPa, which is a bulk modulus of 79.9 GPa. Each 1% of volume changes a by 0.44%, b by 0.49% and c by 0.11%, and the angles too.", "The r²SCAN gap changes by +14 meV when squeezed and by −13 meV when stretched, so dE/d ln V is −0.68 eV and dE/dP is 8.6 meV per GPa.", "The least direct gap changes by +18 meV when squeezed and by −17 meV when stretched, so its dE/d ln V is −0.85 eV and its dE/dP is 10.7 meV per GPa.", "A slope of under 1 eV in the volume is within the method's error, so even its sign is unsure.", "The remaining notes are on the crystal's structure and ground state.", "Learned potentials relaxed some other structures of this formula and put them higher, and DFT didn't calculate them, so one may still be lower."]}, "run_times": {"this_property": ["r²SCAN relaxation in a fixed cell, 7 runs (11 atoms, 240 k-points): from 8 s (1 step) to 17 s (6 steps) on 16 vCPUs (AMD EPYC), summing to 88 s.", "r²SCAN single point with band energies, 3 runs (11 atoms, 64 k-points, bands at 56 k-points): 10 to 12 s each on 4 vCPUs (AMD EPYC), summing to 33 s.", "Together these used 26 vCPU-minutes."]}}